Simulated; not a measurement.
{"material": "amorphous Si₀.₆Al₀.₄N₁.₂ on Ga₂AsSb", "family": "amorphous insulators on silicon, germanium and other cubic channels", "design": {"channel": "Ga2AsSb", "host": "Si", "guest": "Al", "share": 0.4, "nitrogen": 1}, "what": "one cell of amorphous Si₀.₆Al₀.₄N₁.₂", "formula": "Al24N72Si36", "method": "Quenched from the melt with the learned potential PET-MAD, which also gave the vibrations, and relaxed with its cell in r²SCAN (our DFT code). The gap with vibrations is from one snapshot, so its difference from the gap at rest is noisy. A gap is at Γ. It passes over one filled level for every 20 anions, and up to as many empty ones that are spread over fewer than ten atoms. The optical permittivity is from r²SCAN in VASP.", "check_against_measurements": {"summary": "This method failed its check, against internal photoemission from one group on 12 channels and photoemission from seven groups on silicon. Between channels, a change in the insulator's conduction edge over the channel's valence edge was 0.68 eV off (root mean square), where 0.5 was allowed and predicting no change gives 0.70. A change of insulator was 0.69 eV off for electrons, against 0.64, and 0.87 for holes, against 0.92. Without silica, both were about twice as far off as predicting no change. Against internal photoemission, the conduction edges of insulators other than silica lay 0.5 eV too low on silicon, on average, and 0.5 eV too high on germanium. Barriers for holes were 0.7 eV too high on average, and Al₂O₃'s and HfO₂'s on silicon 0.9 to 2.3 eV too high. Nine of the alloy channels weren't compared, SiGe among them. The channel's gap, which the barrier for electrons subtracts, is unchecked, as are the density, the permittivity and the bonds.", "properties": {}}, "caveats": ["By our own rule, a cell is partly crystallised if its cations' strongest Bragg peak is over half a perfect crystal's. Glassy ones have 0.15 to 0.4 of it, and some lie between.", "The hybrid's gaps of these glasses can miss those of real films by about 2 eV either way. Silica's is 9.9 eV against a measured 8.9 (Afanas'ev and Stesmans, 2000)."], "quench_ps": 13.8, "partly_crystallised": false, "density_g_cm3": 2.699, "optical_permittivity_zz": 3.789, "gap_ev": {"r2scan": 2.744, "hse06": 3.586, "dielectric_dependent_pbe0": 4.445, "dielectric_dependent_pbe0_with_vibrations": 4.316}, "cations": {"Al": {"anions_around": 3.917, "median_bond_angstrom": 1.882}, "Si": {"anions_around": 3.917, "median_bond_angstrom": 1.733}}, "largest_force_left_ev_angstrom": 0.067, "structure_from_learned_potential": {"lattice_angstrom": [[11.848, 0.0, 0.0], [0.0, 11.848, 0.0], [0.0, 0.0, 11.848]], "sites_fractional": [["N", 0.3612, 0.3822, 0.4544], ["N", 0.9782, 0.6764, 0.3817], ["N", 0.0648, 0.6658, 0.9853], ["Al", 0.5884, 0.0842, 0.6505], ["Al", 0.3707, 0.712, 0.3649], ["Si", 0.7698, 0.5089, 0.144], ["N", 0.5868, 0.9783, 0.1758], ["N", 0.2351, 0.7955, 0.3594], ["Al", 0.1159, 0.6948, 0.4436], ["N", 0.6482, 0.6976, 0.8687], ["Al", 0.9989, 0.1956, 0.2129], ["Si", 0.7827, 0.2146, 0.8035], ["N", 0.3314, 0.4521, 0.8393], ["Al", 0.6018, 0.7271, 0.4804], ["Si", 0.9833, 0.5849, 0.27], ["N", 0.6193, 0.7633, 0.6343], ["Si", 0.2834, 0.8402, 0.2225], ["Si", 0.0614, 0.423, 0.438], ["N", 0.1443, 0.3025, 0.4319], ["Al", 0.8071, 0.7224, 0.1187], ["Si", 0.0028, 0.1492, 0.966], ["Si", 0.7466, 0.886, 0.3612], ["N", 0.7085, 0.339, 0.8213], ["Si", 0.3999, 0.0764, 0.4681], ["N", 0.1141, 0.1656, 0.6292], ["N", 0.0552, 0.851, 0.836], ["Al", 0.2325, 0.5144, 0.7436], ["N", 0.7367, 0.4337, 0.2659], ["N", 0.4898, 0.0058, 0.7565], ["N", 0.4282, 0.7953, 0.2353], ["N", 0.3197, 0.5673, 0.6223], ["N", 0.2682, 0.7381, 0.1194], ["N", 0.4952, 0.3605, 0.6916], ["N", 0.8, 0.0197, 0.3585], ["N", 0.5054, 0.3839, 0.2411], ["Si", 0.6055, 0.4232, 0.7645], ["N", 0.4086, 0.3295, 0.0332], ["Si", 0.6762, 0.3671, 0.9604], ["Si", 0.7056, 0.9571, 0.0989], ["Si", 0.7865, 0.1649, 0.3662], ["Si", 0.5953, 0.0319, 0.8691], ["N", 0.2334, 0.376, 0.6449], ["Al", 0.131, 0.9835, 0.8782], ["Si", 0.7239, 0.8626, 0.6222], ["N", 0.271, 0.3582, 0.2424], ["N", 0.6701, 0.9284, 0.9514], ["N", 0.3684, 0.5842, 0.2735], ["N", 0.6535, 0.2111, 0.324], ["N", 0.9763, 0.45, 0.3273], ["Al", 0.2255, 0.5103, 0.2727], ["N", 0.6888, 0.9922, 0.5849], ["Si", 0.1042, 0.9757, 0.1404], ["Si", 0.9885, 0.1322, 0.6977], ["N", 0.0075, 0.2501, 0.0717], ["Si", 0.2748, 0.4677, 0.5339], ["Si", 0.1268, 0.2936, 0.579], ["N", 0.7926, 0.4033, 0.0412], ["N", 0.0643, 0.8349, 0.1053], ["Si", 0.001, 0.7954, 0.9699], ["N", 0.8047, 0.3917, 0.4839], ["N", 0.4483, 0.6985, 0.4908], ["Al", 0.6933, 0.4934, 0.5172], ["N", 0.4558, 0.6084, 0.0338], ["N", 0.5777, 0.4144, 0.4454], ["Al", 0.8466, 0.6963, 0.451], ["N", 0.3327, 0.2123, 0.7864], ["N", 0.8798, 0.5979, 0.1751], ["N", 0.1153, 0.5968, 0.2096], ["Si", 0.0595, 0.5662, 0.8837], ["Al", 0.8805, 0.9905, 0.2232], ["N", 0.8414, 0.1762, 0.4977], ["N", 0.0166, 0.4401, 0.892], ["Al", 0.1633, 0.7546, 0.7188], ["Si", 0.3943, 0.6681, 0.1475], ["N", 0.6318, 0.2502, 0.0372], ["Si", 0.746, 0.8158, 0.8863], ["N", 0.7145, 0.627, 0.4527], ["Si", 0.3755, 0.6923, 0.611], ["N", 0.6124, 0.8406, 0.3726], ["Si", 0.5953, 0.6092, 0.9802], ["N", 0.4496, 0.0104, 0.3355], ["Al", 0.9415, 0.889, 0.7344], ["Al", 0.8338, 0.0255, 0.5322], ["Al", 0.2246, 0.8809, 0.4956], ["N", 0.9421, 0.0077, 0.6465], ["N", 0.6873, 0.6172, 0.0879], ["N", 0.4911, 0.1585, 0.5427], ["N", 0.2691, 0.0071, 0.8079], ["Si", 0.8777, 0.2975, 0.5662], ["N", 0.1253, 0.6161, 0.7694], ["N", 0.8754, 0.2486, 0.2858], ["N", 0.8122, 0.8405, 0.4936], ["Al", 0.3626, 0.9307, 0.6956], ["Si", 0.3908, 0.09, 0.8334], ["N", 0.6768, 0.1165, 0.7867], ["Al", 0.4545, 0.4704, 0.3565], ["Si", 0.8487, 0.3834, 0.3433], ["N", 0.7993, 0.8326, 0.7496], ["N", 0.8559, 0.7877, 0.9777], ["Si", 0.3619, 0.3458, 0.7492], ["Si", 0.6477, 0.6632, 0.7283], ["N", 0.3111, 0.1547, 0.3719], ["Si", 0.1293, 0.6987, 0.1094], ["N", 0.3304, 0.9771, 0.5472], ["N", 0.6551, 0.5309, 0.6799], ["N", 0.7973, 0.0636, 0.1155], ["N", 0.3274, 0.7816, 0.7068], ["N", 0.8842, 0.2368, 0.7015], ["N", 0.0063, 0.3747, 0.5652], ["N", 0.1305, 0.7863, 0.5695], ["N", 0.4311, 0.1718, 0.1734], ["Al", 0.4927, 0.315, 0.5383], ["Al", 0.783, 0.207, 0.0681], ["Al", 0.9334, 0.3577, 0.9808], ["N", 0.4816, 0.0982, 0.9451], ["Si", 0.5258, 0.8967, 0.2769], ["N", 0.0243, 0.0438, 0.2362], ["N", 0.1722, 0.5278, 0.4389], ["Si", 0.3956, 0.3227, 0.1752], ["N", 0.8633, 0.2035, 0.9277], ["N", 0.7888, 0.8549, 0.2064], ["N", 0.2517, 0.9781, 0.1921], ["N", 0.5786, 0.473, 0.9122], ["N", 0.0843, 0.0356, 0.0134], ["Al", 0.1985, 0.1465, 0.7553], ["Al", 0.4212, 0.4656, 0.9597], ["N", 0.0575, 0.1228, 0.8291], ["Si", 0.3437, 0.0775, 0.2523], ["Al", 0.5605, 0.112, 0.2544], ["Si", 0.4925, 0.2102, 0.0336], ["Si", 0.2714, 0.292, 0.3715], ["Si", 0.6241, 0.354, 0.3142]]}, "structure_after_r2scan": {"lattice_angstrom": [[11.899, -0.015, -0.017], [-0.015, 11.964, -0.081], [-0.017, -0.081, 11.528]], "sites_fractional": [["N", 0.3601, 0.3824, 0.4553], ["N", 0.9781, 0.6664, 0.3902], ["N", 0.0592, 0.6658, 0.9849], ["Al", 0.5905, 0.0825, 0.6474], ["Al", 0.3671, 0.711, 0.3689], ["Si", 0.7699, 0.5138, 0.1445], ["N", 0.585, 0.9769, 0.1743], ["N", 0.2306, 0.7923, 0.3727], ["Al", 0.1109, 0.694, 0.4549], ["N", 0.6548, 0.6991, 0.8669], ["Al", 0.0012, 0.1951, 0.2154], ["Si", 0.7839, 0.2142, 0.8062], ["N", 0.3315, 0.4539, 0.8455], ["Al", 0.6029, 0.7254, 0.4765], ["Si", 0.9838, 0.5802, 0.2714], ["N", 0.6231, 0.7657, 0.6325], ["Si", 0.2778, 0.839, 0.228], ["Si", 0.06, 0.4236, 0.4386], ["N", 0.1429, 0.3049, 0.4301], ["Al", 0.8092, 0.7244, 0.1176], ["Si", 0.0043, 0.1497, 0.9688], ["Si", 0.7436, 0.887, 0.3582], ["N", 0.7104, 0.339, 0.8186], ["Si", 0.3945, 0.0784, 0.4706], ["N", 0.1157, 0.1672, 0.6281], ["N", 0.0612, 0.8486, 0.8323], ["Al", 0.232, 0.5123, 0.7488], ["N", 0.7328, 0.4347, 0.2643], ["N", 0.4902, 0.0053, 0.7538], ["N", 0.422, 0.7966, 0.2391], ["N", 0.3194, 0.5676, 0.6262], ["N", 0.2644, 0.7366, 0.1204], ["N", 0.4941, 0.3617, 0.6959], ["N", 0.795, 0.0208, 0.3586], ["N", 0.5018, 0.385, 0.2404], ["Si", 0.6077, 0.4244, 0.7644], ["N", 0.4142, 0.3283, 0.0279], ["Si", 0.6827, 0.3694, 0.9622], ["Si", 0.7051, 0.9561, 0.0964], ["Si", 0.7827, 0.1652, 0.3601], ["Si", 0.5973, 0.0312, 0.8674], ["N", 0.2332, 0.3766, 0.649], ["Al", 0.1291, 0.9835, 0.8774], ["Si", 0.7297, 0.8626, 0.6175], ["N", 0.2691, 0.3584, 0.238], ["N", 0.6727, 0.9266, 0.9448], ["N", 0.3668, 0.5838, 0.2741], ["N", 0.6492, 0.2115, 0.323], ["N", 0.9747, 0.4439, 0.3234], ["Al", 0.2252, 0.5098, 0.2721], ["N", 0.6932, 0.992, 0.5834], ["Si", 0.1016, 0.9748, 0.1452], ["Si", 0.9899, 0.129, 0.6945], ["N", 0.0209, 0.2521, 0.074], ["Si", 0.274, 0.4667, 0.5366], ["Si", 0.1258, 0.2947, 0.5814], ["N", 0.7988, 0.4113, 0.0398], ["N", 0.0639, 0.8344, 0.109], ["Si", 0.0024, 0.7969, 0.9669], ["N", 0.8038, 0.3887, 0.4829], ["N", 0.4522, 0.6905, 0.491], ["Al", 0.6933, 0.4925, 0.5151], ["N", 0.4592, 0.6126, 0.0334], ["N", 0.5763, 0.4126, 0.4475], ["Al", 0.8421, 0.6928, 0.4449], ["N", 0.3331, 0.2128, 0.7897], ["N", 0.8784, 0.6018, 0.1799], ["N", 0.1141, 0.5941, 0.2093], ["Si", 0.0566, 0.5638, 0.8831], ["Al", 0.8794, 0.9907, 0.2226], ["N", 0.8505, 0.1793, 0.4882], ["N", 0.0201, 0.4369, 0.8908], ["Al", 0.1621, 0.7546, 0.7299], ["Si", 0.3914, 0.6697, 0.1479], ["N", 0.637, 0.2558, 0.0422], ["Si", 0.7547, 0.8168, 0.8783], ["N", 0.7118, 0.6237, 0.4471], ["Si", 0.3788, 0.6889, 0.6129], ["N", 0.6104, 0.8403, 0.3709], ["Si", 0.5988, 0.6135, 0.9791], ["N", 0.4466, 0.0114, 0.3364], ["Al", 0.9647, 0.8707, 0.6967], ["Al", 0.8351, 0.0318, 0.5286], ["Al", 0.2131, 0.8835, 0.5093], ["N", 0.9465, 0.0064, 0.638], ["N", 0.6889, 0.6214, 0.0903], ["N", 0.49, 0.1585, 0.5439], ["N", 0.2703, 0.0093, 0.8116], ["Si", 0.8799, 0.2973, 0.5658], ["N", 0.1243, 0.6133, 0.7676], ["N", 0.8623, 0.2465, 0.2643], ["N", 0.8118, 0.8369, 0.4859], ["Al", 0.3615, 0.9326, 0.6959], ["Si", 0.3926, 0.0915, 0.8349], ["N", 0.6774, 0.118, 0.7874], ["Al", 0.4546, 0.4727, 0.3594], ["Si", 0.845, 0.3809, 0.3377], ["N", 0.8141, 0.8265, 0.7389], ["N", 0.8593, 0.7888, 0.9758], ["Si", 0.3617, 0.346, 0.7551], ["Si", 0.6557, 0.664, 0.7235], ["N", 0.3087, 0.1573, 0.3724], ["Si", 0.1256, 0.6983, 0.1111], ["N", 0.3222, 0.9814, 0.5487], ["N", 0.6557, 0.5308, 0.6776], ["N", 0.7962, 0.0615, 0.1131], ["N", 0.3196, 0.7857, 0.6962], ["N", 0.885, 0.2321, 0.7009], ["N", 0.0059, 0.3755, 0.5682], ["N", 0.1029, 0.7987, 0.585], ["N", 0.4297, 0.1724, 0.1727], ["Al", 0.4915, 0.3141, 0.5397], ["Al", 0.785, 0.2093, 0.0846], ["Al", 0.9379, 0.3562, 0.9847], ["N", 0.4874, 0.0993, 0.9461], ["Si", 0.5222, 0.8974, 0.2772], ["N", 0.0221, 0.0448, 0.2437], ["N", 0.1704, 0.5278, 0.4428], ["Si", 0.3939, 0.322, 0.1724], ["N", 0.8657, 0.2071, 0.9347], ["N", 0.7874, 0.8569, 0.2056], ["N", 0.2484, 0.9755, 0.1964], ["N", 0.584, 0.4755, 0.914], ["N", 0.0799, 0.0337, 0.0163], ["Al", 0.1994, 0.1465, 0.7572], ["Al", 0.4279, 0.4675, 0.9632], ["N", 0.058, 0.1212, 0.8295], ["Si", 0.3421, 0.0778, 0.2517], ["Al", 0.5567, 0.1097, 0.2554], ["Si", 0.4995, 0.2132, 0.0332], ["Si", 0.27, 0.2934, 0.3698], ["Si", 0.6209, 0.3541, 0.3124]]}, "run_times": ["r²SCAN and HSE06 on the channel's crystal in our DFT code (8 atoms): 91 s on 16 vCPUs (AMD EPYC).", "melt, quench and vibrations of the glass with PET-MAD, 6 runs (132 atoms): 2,128 to 2,859 s each on 4 vCPUs (AMD EPYC).", "r²SCAN relaxation of the glass in our DFT code, 6 runs (132 atoms): 145 to 733 s each on 16 vCPUs (AMD EPYC, Intel Xeon).", "levels of the glass in our DFT code, once with HSE06 and twice with dielectric-dependent PBE0, 6 runs (132 atoms): 149 to 618 s each on 16 vCPUs (AMD EPYC, Intel Xeon).", "melt and quench of the insulator on the channel with PET-MAD, 10 runs (294 atoms): 868 to 2,334 s each on 16 vCPUs (AMD EPYC, Intel Xeon).", "r²SCAN relaxation of the stack in our DFT code, 10 runs (294 atoms): 242 to 517 s each on 16 vCPUs (Intel Xeon)."]}